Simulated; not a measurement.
{"formula": "Be2Br3Cl", "space_group": "Cm", "property": "effective masses", "method": {"name": "r²SCAN+rVV10 without spin–orbit coupling or phonons, as the bare bands' conductivity masses, averaged over each edge's carriers at 300 K", "program": "The DFT code and BoltzTraP2 26.3.1", "known_error": "We have no test on bands as narrow as its holes', whose masses depend strongly on the functional, and whose real carriers often hop as small polarons, while in our tests the electrons' masses of 12 semiconductors were 8% off HSE06's."}, "notes": ["A carrier's mass is the harmonic mean over directions.", "The distance to the next band is the least at one k-point, among the states within 0.1 eV of the edge.", "Coordinates of k are in the reciprocal axes of the conventional cell.", "The remaining notes are on the crystal's structure and ground state.", "The gap of a halide in r²SCAN+rVV10 is typically 25 to 35% too narrow, by our tests."], "values": {"electron_mass_mₑ": 0.57, "electron_masses_by_direction_mₑ": {"along b": 0.5, "at 5° from c": 0.56, "at 5° from the normal to the bc plane": 0.68}, "electron_density_of_states_mass_mₑ": 0.57, "effective_density_of_conduction_states_at_300_K_per_cm3": 1.1e+19, "conduction_bottom_at": "Γ", "distance_to_the_next_conduction_band_eV": 0.11, "hole_mass_mₑ": 3.6, "hole_masses_by_direction_mₑ": {"along b": 2.7, "at 8° from c": 3.1, "at 8° from the normal to the bc plane": 7.1}, "hole_density_of_states_mass_mₑ": 4.8, "effective_density_of_valence_states_at_300_K_per_cm3": 2.6e+20, "valence_top_at": "near k = (0.19, 0, −0.54)", "distance_to_the_next_valence_band_eV": 0.34}, "structure": {"cell": {"a": 11.634, "b": 5.437, "c": 5.425, "beta": 117.94}, "sites": [["Be", "4b", 0, 0.2458, 0], ["Br", "2a", 0.1181, 0, 0.8902], ["Br", "2a", 0.3806, 0, 0.6641], ["Br", "2a", 0.6165, 0, 0.3391], ["Cl", "2a", 0.8956, 0, 0.0946]], "relaxed_in": "r²SCAN+rVV10", "starting_structure": "a calculated one from the Open Quantum Materials Database"}, "ground_state": {"method": "r²SCAN+rVV10", "program": "dft", "energy_above_hull_meV_per_atom": 7, "magnetic_order": "none"}, "run_times": {"this_property": ["r²SCAN+rVV10 single point with band energies, 2 runs (6 atoms, 60 k-points): 8 s (bands at 1 k-point) and 11 s (bands at 95 k-points) on 4 vCPUs.", "r²SCAN+rVV10 single point with band energies, 4 runs (6 atoms, 60 k-points): from 5 s (bands at 176 k-points) to 8 s (bands at 320 k-points) on 16 vCPUs (AMD EPYC), summing to 27 s.", "BoltzTraP2, band interpolation and Boltzmann transport (6 atoms, 5 bands, 523 irreducible k-points): 6 s on 4 vCPUs (Intel Xeon).", "Together these used 8.9 vCPU-minutes."]}}